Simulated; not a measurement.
{"formula": "Ba2MgAu3As4", "space_group": "P-4m2", "property": "Bader charges", "method": {"name": "r²SCAN, with Bader's analysis of the density", "program": "our DFT code", "known_error": "In our tests on over 100 crystals, our DFT code's and VASP's mean charges of an element differed by 0.01 e in the median, and by about 0.3 e at most, in perchlorates, where our DFT code's match a calculation with all the electrons."}, "notes": ["Sites are numbered by element in the order of the structure's list, and are given only where an element's atoms differ by 0.05 e or more.", "A Bader charge is not an oxidation state: in a salt it's usually smaller, and in an alloy it also counts how the atoms share the space.", "Our own script averages the atoms' charges, and gives any maximum of the density on a bond between two like atoms of a non-metal or metalloid to those atoms.", "Electrons between the atoms, as in an electride, count as an atom's unless the density has a maximum there.", "The values leave out spin–orbit coupling."], "structure": {"cell": {"a": 4.653, "c": 10.845}, "sites": [["Ba", "2g", 0, 0.5, 0.2606], ["Mg", "1a", 0, 0, 0], ["Au", "1b", 0.5, 0.5, 0], ["Au", "2g", 0, 0.5, 0.6181], ["As", "1c", 0.5, 0.5, 0.5], ["As", "1d", 0, 0, 0.5], ["As", "2g", 0, 0.5, 0.8639]], "relaxed_in": "r²SCAN", "starting_structure": "a calculated one from the Alexandria database"}, "values": {"mean_charges_e": {"Ba": 1.36, "Mg": 1.6, "Au": -0.55, "As": -0.67}, "charges_of_unlike_sites_e": {"Au1": -0.61, "Au2": -0.51, "As1": -0.19, "As2": -0.2, "As3": -1.13}, "mean_basin_volumes_Å3": {"Ba": 26.0, "Mg": 7.1, "Au": 24.7, "As": 25.5}}, "ground_state": {"method": "r²SCAN", "program": "our DFT code", "energy_above_hull_meV_per_atom": 66, "magnetic_order": "none"}, "run_times": {"this_property": ["Our DFT code, r²SCAN single point with Bader charges (10 atoms, 384 k-points): 40 s on 4 vCPUs (AMD EPYC)."]}}